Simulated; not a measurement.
{"formula": "C2PN3Cl4", "space_group": "Cmcm", "property": "spin–orbit splittings at the band edges", "method": {"name": "r²SCAN with spin–orbit coupling", "program": "dft", "known_error": "In our tests on 11 semiconductors with no atom heavier than tellurium, r²SCAN's split-off energies were typically 5% under the measured ones (in Carrier and Wei, arXiv:cond-mat/0403409), while its gaps are usually too narrow, and its spin splittings have had only one test against measurement (Sakano et al., arXiv:1205.3005)."}, "notes": ["The bands, and so the gap, were made self-consistent with spin–orbit coupling, with no atom moved.", "The crystal has an inversion, which with time reversal keeps every level twofold, so no band's spins are split.", "Coordinates of k are in the reciprocal axes of the conventional cell.", "The remaining notes are on the crystal's structure and ground state.", "In a crystal of molecules, the gap in r²SCAN+rVV10 was typically 35 to 45% narrower than by G₀W₀ in our tests."], "values": {"r²SCAN_gap_without_the_coupling_eV": 3.94, "r²SCAN_gap_with_the_coupling_eV": 3.94, "valence_top_at": "zone-boundary point k = (0, 1, 0)", "conduction_bottom_at": "near k = (0, 1, 0.25)", "valence_spin_splitting_meV": 0, "valence_spin_splitting_coefficient_α_eV_Å": 0, "conduction_spin_splitting_meV": 0, "conduction_spin_splitting_coefficient_α_eV_Å": 0}, "structure": {"cell": {"a": 6.929, "b": 12.792, "c": 8.566}, "sites": [["C", "8f", 0, 0.2202, 0.1181], ["P", "4c", 0, 0.0486, 0.25], ["N", "4c", 0, 0.2754, 0.25], ["N", "8f", 0, 0.1195, 0.0938], ["Cl", "8f", 0, 0.298, 0.5488], ["Cl", "8g", 0.2263, 0.9547, 0.25]], "relaxed_in": "r²SCAN+rVV10", "starting_structure": "a calculated one from the Materials Project"}, "ground_state": {"method": "r²SCAN+rVV10", "program": "dft", "energy_above_hull_meV_per_atom": 161, "magnetic_order": "none"}, "notes_on_the_results": {"notes": ["Without the coupling, neither edge is a threefold level that lies clear of the other bands, so no split-off energy is given."]}, "run_times": {"this_property": ["r²SCAN single point, 2 runs (20 atoms): 12 s (32 k-points) and 18 s (120 k-points) on 4 vCPUs (AMD EPYC).", "r²SCAN single point with band energies (20 atoms, 32 k-points, bands at 45 k-points): 7 s on 16 vCPUs (AMD EPYC).", "r²SCAN single point with band energies (20 atoms, 32 k-points, bands at 12 k-points): 13 s on 4 vCPUs (AMD EPYC).", "r²SCAN+SOC single point with band energies (20 atoms, 32 k-points, with a search for the band edges over many further k-points): 20 s on 16 vCPUs (AMD EPYC).", "Together these used 10 vCPU-minutes."]}}